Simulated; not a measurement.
{"formula": "K2SrTa2O7", "space_group": "I4/mmm", "property": "band gap under pressure", "method": {"name": "r²SCAN, from cells of slightly less and more volume with the shape and atoms relaxed, at 0 K", "program": "dft", "known_error": "In our tests of r²SCAN on nine mostly stiff crystals without moments, the gap's dE/d ln V was on average 1.0 eV from the measured one and its dE/dP 7 meV per GPa, though a soft crystal's error per GPa can be many times that."}, "notes": ["The slopes leave out spin–orbit coupling, which can change them.", "The remaining notes are on the crystal's structure and ground state.", "The gap in r²SCAN is typically 20 to 30% too narrow, by our tests."], "caution": "Some of these results are doubtful; see the notes after them.", "structure": {"cell": {"a": 3.979, "c": 21.774}, "sites": [["K", "4e", 0, 0, 0.1932], ["Sr", "2a", 0, 0, 0], ["Ta", "4e", 0, 0, 0.4033], ["O", "2b", 0, 0, 0.5], ["O", "4e", 0, 0, 0.3183], ["O", "8g", 0, 0.5, 0.0877]], "relaxed_in": "r²SCAN", "starting_structure": "a measured one from the Crystallography Open Database"}, "values": {"gap_slope_with_pressure_meV_per_GPa": 6.4, "gap_slope_with_log_volume_eV": -0.66, "least_direct_gap_slope_with_log_volume_eV": 0.63, "hydrostatic_bulk_modulus_GPa": 103}, "ground_state": {"method": "r²SCAN", "program": "dft", "energy_above_hull_meV_per_atom": 0, "band_gap_eV": 2.61, "band_gap_with_spin_orbit_eV": 2.6, "magnetic_order": "none"}, "notes_on_the_results": {"notes": ["With 2% less and more volume (steps of 0.02 in ln V), and the shape and atoms relaxed, the pressure changes by +2.25 and −1.88 GPa, which is a bulk modulus of 103 GPa. Each 1% of volume changes a by 0.21% and c by 0.58%.", "The r²SCAN gap changes by +13 meV when squeezed and by −14 meV when stretched, so dE/d ln V is −0.66 eV and dE/dP is 6.4 meV per GPa.", "The least direct gap changes by −16 meV when squeezed and by +9 meV when stretched, so its dE/d ln V is 0.63 eV and its dE/dP is −6.1 meV per GPa. The two sides differ, so that slope is rough.", "A slope of under 1 eV in the volume is within the method's error, so even its sign is unsure."]}, "run_times": {"this_property": ["r²SCAN relaxation in a fixed cell, 7 runs (12 atoms, 256 k-points): from 5 s (1 step) to 15 s (6 steps) on 16 vCPUs (AMD EPYC), summing to 69 s.", "r²SCAN single point with band energies, 3 runs (12 atoms, bands at 26 k-points): from 8 s to 9 s (both of those: 64 k-points) on 4 vCPUs (AMD EPYC), summing to 25 s.", "Together these used 20 vCPU-minutes."]}}